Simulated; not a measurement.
{"formula": "Ba2In2Sn7", "space_group": "C2/m", "property": "Bader charges", "method": {"name": "r²SCAN, with Bader's analysis of the density", "program": "our DFT code", "known_error": "In our tests on over 100 crystals, our DFT code's and VASP's mean charges of an element differed by 0.01 e in the median, and by about 0.3 e at most, in perchlorates, where our DFT code's match a calculation with all the electrons."}, "notes": ["Sites are numbered by element in the order of the structure's list, and are given only where an element's atoms differ by 0.05 e or more.", "A Bader charge is not an oxidation state: in a salt it's usually smaller, and in an alloy it also counts how the atoms share the space.", "Our own script averages the atoms' charges, and gives any maximum of the density on a bond between two like atoms of a non-metal or metalloid to those atoms.", "Electrons between the atoms, as in an electride, count as an atom's unless the density has a maximum there.", "The values leave out spin–orbit coupling.", "The remaining notes are on the crystal's structure and ground state.", "r²SCAN puts grey tin, the reference for Sn, about 0.1 eV per atom too far below white tin, the metal (against the real difference in Mehl et al., arXiv:2010.07168). So a metal's formation energy can be about 0.1 eV too high for each Sn atom, as our fit to measured intermetallics also finds, with a wide scatter. That changes its energy above the hull only where elemental Sn is a competing phase."], "values": {"mean_charges_e": {"Ba": 1.22, "In": -0.01, "Sn": -0.34}, "charges_of_unlike_sites_e": {"Sn1": -0.49, "Sn2": -0.44, "Sn3": -0.26}, "mean_basin_volumes_Å3": {"Ba": 29.3, "In": 31.7, "Sn": 33.8}}, "structure": {"cell": {"a": 10.454, "b": 11.128, "c": 6.414, "beta": 105.94}, "sites": [["Ba", "4i", 0.2094, 0, 0.131], ["In", "4g", 0, 0.2744, 0], ["Sn", "2c", 0, 0, 0.5], ["Sn", "4i", 0.4421, 0, 0.6962], ["Sn", "8j", 0.2225, 0.1786, 0.6664]], "relaxed_in": "r²SCAN", "starting_structure": "a calculated one from the Alexandria database"}, "ground_state": {"method": "r²SCAN", "program": "our DFT code", "energy_above_hull_meV_per_atom": 128, "magnetic_order": "none"}, "run_times": {"this_property": ["Our DFT code, r²SCAN single point with Bader charges (11 atoms, 288 k-points): 19 s on 16 vCPUs (AMD EPYC)."]}}